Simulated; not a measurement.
{"material": "Ba₀.₅Sr₀.₅HfO₃/PbSnO₃ on NdScO₃(001)", "family": "junctions of perovskite oxides", "design": {"substrate": "NdScO3", "face": "001", "first": "Ba0.5Sr0.5HfO3", "second": "PbSnO3"}, "junction": "Ba₀.₅Sr₀.₅HfO₃/PbSnO₃ on NdScO₃(001)", "structure": "perovskite", "substrate": "NdScO₃", "face": "(001)", "method": {"program": "dft", "version": "0.2.0 for most permittivities and relaxations of superlattices", "settings": "PAW at 520 eV. Each layer is relaxed in r²SCAN as a strained bulk crystal. Its band edges are those of a dielectric-dependent hybrid, which is PBE0 with its share of exact exchange set once to the inverse of the layer's electronic permittivity in r²SCAN. r²SCAN adds the shifts from a finer k-mesh and from spin–orbit coupling. The potentials at the atoms of an r²SCAN superlattice line up the two layers, whose middles are held while the interfaces relax, and the barriers are the mean of its two interfaces'."}, "check_against_measurements": {"summary": "The barrier for holes was compared with five measured junctions (Schafranek et al., 2011; Treske et al., 2015; Baniecki et al., 2017; Kim et al., 2019; Hoffmann et al., 2026), which are too few for a verdict. Two of the five are photoemission values that their authors think 0.3 and 0.4 eV too small, and two more junctions were left out since laboratories disagree. Its mean error was 0.58 eV in a value, more than the measured values' mean size of 0.34 eV, and 0.43 eV in a change between two junctions, which beats predicting no change (0.73 eV) only through one of the five. Two barriers calculated as 1.1 eV were measured as 0.16 and 0.30 eV, and one calculated as −0.54 eV as 0.15 eV. HSE06, which hadn't been chosen beforehand, did better on the same five, with 0.37 eV in a value and 0.16 eV in a change. The barrier for electrons did worse than predicting no change, with a mean error of 1.2 eV on six junctions, whose values were derived from valence offsets and gaps, or from tunnelling fits that their authors call underestimates (Kim et al., 2017 and 2019; Cho et al., 2021). Alloys and the gaps are unchecked.", "properties": {"barrier for holes": {"bar": "missed, with too few cases, an error in a change of 0.43 eV, against a bar of 0.35 and 0.73 for predicting no change, and an error in a value of 0.58 eV, against a bar of 0.17", "least_change_taken_as_resolved": "0.75 eV"}}, "failed": {"barrier for electrons": "an error in a change of 0.83 eV, against a bar of 0.13 and 0.27 for predicting no change"}}, "warnings": "An alloy is one small ordered cell, the interfaces are undoped, and the atoms don't vibrate. Whether a layer could be grown, or would relax its strain, separate or take another structure, is untested. Each bulk layer keeps a centre of inversion, so a ferroelectric is calculated unpolarised. The superlattice's free planes can polarise. In five junctions with a titanate, barring their moves in the plane changed the r²SCAN line-up by up to 0.05 eV. Relaxed in the DFT code's r²SCAN, eleven alloys' lattice constants lay from 0.1% below to 0.8% above the interpolated ones, so an alloy's strains can be out by that much. Two B cations in equal amounts are in rock-salt order, whose gap may be far from a random alloy's. The layers share an AO plane at one interface and a BO₂ plane at the other, and the barriers are the mean of the two. Those planes leave no charge even where the cations' valences differ, so any electron gas is left out.", "definitions": "The barrier for electrons is the second layer's conduction edge less the first's, and that for holes is the first's valence edge less the second's. Of the four methods, the last is the result, and the only one that the check against measurements speaks of. The substrate only sets the lattice in the plane. Strain is positive under tension, against a lattice that in an alloy is interpolated linearly between calculated ones.", "barriers_from_the_first_layer_into_the_second_eV": {"r²SCAN": {"electrons": -1.686, "holes": -0.572}, "HSE06": {"electrons": -1.84, "holes": -0.79}, "dielectric-dependent hybrid": {"electrons": -2.032, "holes": -1.073}, "that hybrid with spin–orbit coupling": {"electrons": -1.975, "holes": -0.992}}, "calculated_alignment": "straddling (type I)", "layers": [{"material": "Ba₀.₅Sr₀.₅HfO₃", "is_an_ordered_model_of_an_alloy": true, "strains_along_the_cell_vectors_in_the_plane_percent": [-2.75, -2.75], "principal_strains_in_the_plane_percent": [-2.75, -2.75], "strain_along_the_growth_percent": 2.33, "mean_bonds_A": {"Hf–O": 2.068}, "mean_B_O_B_angles_degrees": {"in the plane": 158.4, "across the plane": 180.0}, "electronic_permittivity_r2scan": 4.24, "share_of_exact_exchange": 0.236, "orbitals_of_the_edges_r2scan": {"valence": {"O 2p": 0.972, "Hf 5p": 0.009, "Hf 4f": 0.01, "Ba 5p": 0.009}, "conduction": {"O 2p": 0.024, "Hf 5d": 0.975}}, "gap_eV": {"r²SCAN": 4.509, "HSE06": 5.567, "dielectric-dependent hybrid": 6.186, "that hybrid with spin–orbit coupling": 6.031}, "structure_before_relaxing_A": {"symbols": ["O", "O", "O", "O", "O", "O", "O", "O", "O", "O", "O", "O", "Hf", "Hf", "Hf", "Hf", "Ba", "Sr", "Ba", "Sr"], "cell": [[5.683, 0.0, 0.0], [0.0, 5.683, 0.0], [0.0, 0.0, 8.403686]], "positions": [[1.278675, 1.562825, -0.210109], [4.120175, 1.278675, 0.210109], [1.562825, 4.404325, -0.210109], [4.404325, 4.120175, 0.210109], [0.284127, 0.0, 2.100922], [2.557373, 2.8415, 2.100922], [1.562825, 1.278675, 4.411952], [4.404325, 1.562825, 3.991734], [1.278675, 4.120175, 4.411952], [4.120175, 4.404325, 3.991734], [-0.284127, 0.0, 6.302765], [3.125627, 2.8415, 6.302765], [0.0, 0.0, 0.0], [2.8415, 2.8415, 0.0], [0.0, 0.0, 4.201843], [2.8415, 2.8415, 4.201843], [2.8415, 0.0, 2.100922], [0.0, 2.8415, 2.100922], [2.8415, 0.0, 6.302765], [0.0, 2.8415, 6.302765]]}, "structure_after_relaxing_A": {"symbols": ["O", "O", "O", "O", "O", "O", "O", "O", "O", "O", "O", "O", "Hf", "Hf", "Hf", "Hf", "Ba", "Sr", "Ba", "Sr"], "cell": [[5.683, 0.0, 0.0], [0.0, 5.683, 0.0], [0.0, -0.003206, 8.456613]], "positions": [[1.130338, 1.707931, 8.45739], [4.01048, 1.168957, -0.000583], [1.67252, 4.510837, 8.457196], [4.552662, 3.971863, -0.000777], [-0.000709, -0.000801, 2.114153], [2.842235, 2.840699, 2.114153], [1.67252, 1.167354, 4.227723], [4.552662, 1.709534, 4.229083], [1.130338, 3.97026, 4.22753], [4.01048, 4.51244, 4.228889], [5.683709, -0.002404, 6.34246], [2.840765, 2.839096, 6.34246], [-0.0, -0.0, 0.0], [2.8415, 2.8415, -0.0], [-0.0, -0.001603, 4.228306], [2.8415, 2.839897, 4.228306], [2.841579, -0.000801, 2.114153], [0.000225, 2.840699, 2.114153], [2.841421, -0.002404, 6.34246], [-0.000225, 2.839096, 6.34246]]}}, {"material": "PbSnO₃", "is_an_ordered_model_of_an_alloy": false, "strains_along_the_cell_vectors_in_the_plane_percent": [-1.32, -1.32], "principal_strains_in_the_plane_percent": [-1.32, -1.32], "strain_along_the_growth_percent": 1.44, "mean_bonds_A": {"Sn–O": 2.061}, "mean_B_O_B_angles_degrees": {"in the plane": 158.2, "across the plane": 162.3}, "electronic_permittivity_r2scan": 5.58, "share_of_exact_exchange": 0.179, "orbitals_of_the_edges_r2scan": {"valence": {"O 2p": 0.748, "Pb 6s": 0.24}, "conduction": {"O 2s": 0.127, "O 2p": 0.255, "Sn 5s": 0.565, "Pb 6s": 0.045, "Pb 6p": 0.008}}, "gap_eV": {"r²SCAN": 2.251, "HSE06": 2.937, "dielectric-dependent hybrid": 3.081, "that hybrid with spin–orbit coupling": 3.064}, "structure_before_relaxing_A": {"symbols": ["O", "O", "O", "O", "O", "O", "O", "O", "O", "O", "O", "O", "Sn", "Sn", "Sn", "Sn", "Pb", "Pb", "Pb", "Pb"], "cell": [[5.683, 0.0, 0.0], [0.0, 5.683, 0.0], [0.0, 0.0, 8.209173]], "positions": [[1.278675, 1.562825, -0.205241], [4.120175, 1.278675, 0.205241], [1.562825, 4.404325, -0.205241], [4.404325, 4.120175, 0.205241], [0.284134, 0.0, 2.052293], [2.557366, 2.8415, 2.052293], [1.278675, 1.562825, 4.309827], [4.120175, 1.278675, 3.899346], [1.562825, 4.404325, 4.309827], [4.404325, 4.120175, 3.899346], [-0.284134, 0.0, 6.15688], [3.125634, 2.8415, 6.15688], [0.0, 0.0, 0.0], [2.8415, 2.8415, 0.0], [0.0, 0.0, 4.104587], [2.8415, 2.8415, 4.104587], [2.8415, 0.0, 2.052293], [0.0, 2.8415, 2.052293], [2.8415, 0.0, 6.15688], [0.0, 2.8415, 6.15688]]}, "structure_after_relaxing_A": {"symbols": ["O", "O", "O", "O", "O", "O", "O", "O", "O", "O", "O", "O", "Sn", "Sn", "Sn", "Sn", "Pb", "Pb", "Pb", "Pb"], "cell": [[5.683, 0.0, 0.0], [0.0, 5.683, 0.0], [0.0, 0.0, 8.261364]], "positions": [[1.190998, 1.647123, 8.047101], [4.032498, 1.194377, 0.214262], [1.650502, 4.488623, 8.047101], [4.492002, 4.035877, 0.214262], [0.318459, 0.04026, 2.065341], [2.523041, 2.88176, 2.065341], [1.190998, 1.647123, 4.344944], [4.032498, 1.194377, 3.916419], [1.650502, 4.488623, 4.344944], [4.492002, 4.035877, 3.916419], [5.364541, -0.04026, 6.196023], [3.159959, 2.80124, 6.196023], [-0.0, -0.0, -0.0], [2.8415, 2.8415, -0.0], [-0.0, -0.0, 4.130682], [2.8415, 2.8415, 4.130682], [2.832692, -0.100907, 2.065341], [0.008808, 2.740593, 2.065341], [2.850308, 0.100907, 6.196023], [-0.008808, 2.942407, 6.196023]]}}], "superlattice": {"thicknesses_A": {"Ba₀.₅Sr₀.₅HfO₃": 23.3, "PbSnO₃": 26.8}, "atoms_held": [1, 3, 6, 8, 11, 14, 17, 20, 23, 26, 29, 31, 34, 36, 39, 42, 45, 48, 51, 53, 56, 59, 63, 66, 70, 73, 76, 79, 82, 85, 89, 92, 95, 98, 102, 105, 108, 111, 115, 118], "structure_before_relaxing_A": {"symbols": ["O", "O", "O", "O", "O", "O", "O", "O", "O", "O", "O", "O", "O", "O", "O", "O", "O", "O", "O", "O", "O", "O", "O", "O", "O", "O", "O", "O", "O", "O", "O", "O", "O", "Hf", "Hf", "Hf", "Hf", "Hf", "Hf", "Hf", "Hf", "Hf", "Hf", "Hf", "Ba", "Ba", "Ba", "Sr", "Sr", "Sr", "Ba", "Ba", "Sr", "Sr", "Sr", "O", "O", "O", "O", "O", "O", "O", "O", "O", "O", "O", "O", "O", "O", "O", "O", "O", "O", "O", "O", "O", "O", "O", "O", "O", "O", "O", "O", "O", "O", "O", "O", "O", "O", "O", "O", "O", "O", "O", "Sn", "Sn", "Sn", "Sn", "Sn", "Sn", "Sn", "Sn", "Sn", "Sn", "Sn", "Sn", "Sn", "Pb", "Pb", "Pb", "Pb", "Pb", "Pb", "Pb", "Pb", "Pb", "Pb", "Pb", "Pb", "Pb"], "cell": [[5.683, 0.0, 0.0], [0.0, 5.683, 0.0], [0.0, -0.008816, 50.105119]], "positions": [[1.130338, 1.711137, 0.000777], [1.130338, 1.707931, 8.45739], [1.130338, 1.704725, 16.914003], [4.01048, 1.165751, 8.45603], [4.01048, 1.162545, 16.912643], [1.67252, 4.514043, 0.000583], [1.67252, 4.510837, 8.457196], [1.67252, 4.507631, 16.913809], [4.552662, 3.968657, 8.455836], [4.552662, 3.965451, 16.912449], [5.682291, 5.682199, 2.114153], [5.682291, 5.678993, 10.570766], [5.682291, 5.675787, 19.027379], [2.842235, 2.840699, 2.114153], [2.842235, 2.837493, 10.570766], [2.842235, 2.834287, 19.027379], [1.67252, 1.167354, 4.227723], [1.67252, 1.164148, 12.684336], [1.67252, 1.160942, 21.140949], [4.552662, 1.709534, 4.229083], [4.552662, 1.706328, 12.685696], [4.552662, 1.703122, 21.142309], [1.130338, 3.97026, 4.22753], [1.130338, 3.967054, 12.684143], [1.130338, 3.963848, 21.140756], [4.01048, 4.51244, 4.228889], [4.01048, 4.509234, 12.685502], [4.01048, 4.506028, 21.142115], [0.000709, 5.680596, 6.34246], [0.000709, 5.67739, 14.799073], [2.840765, 2.839096, 6.34246], [2.840765, 2.83589, 14.799073], [2.840765, 2.832684, 23.255686], [0.0, -0.0, 0.0], [0.0, 5.679794, 8.456613], [0.0, 5.676588, 16.913226], [2.8415, 2.838294, 8.456613], [2.8415, 2.835088, 16.913226], [0.0, 5.681397, 4.228306], [0.0, 5.678191, 12.684919], [0.0, 5.674985, 21.141532], [2.8415, 2.839897, 4.228306], [2.8415, 2.836691, 12.684919], [2.8415, 2.833485, 21.141532], [2.841579, 5.682199, 2.114153], [2.841579, 5.678993, 10.570766], [2.841579, 5.675787, 19.027379], [0.000225, 2.840699, 2.114153], [0.000225, 2.837493, 10.570766], [0.000225, 2.834287, 19.027379], [2.841421, 5.680596, 6.34246], [2.841421, 5.67739, 14.799073], [5.682775, 2.839096, 6.34246], [5.682775, 2.83589, 14.799073], [5.682775, 2.832684, 23.255686], [1.190998, 1.638306, 25.106764], [1.190998, 1.638306, 33.368128], [1.190998, 1.638306, 41.629492], [4.032498, 1.18556, 25.535289], [4.032498, 1.18556, 33.796653], [4.032498, 1.18556, 42.058017], [4.032498, 1.194377, 0.214262], [1.650502, 4.479806, 25.106764], [1.650502, 4.479806, 33.368128], [1.650502, 4.479806, 41.629492], [4.492002, 4.02706, 25.535289], [4.492002, 4.02706, 33.796653], [4.492002, 4.02706, 42.058017], [4.492002, 4.035877, 0.214262], [0.318459, 0.031444, 27.386368], [0.318459, 0.031444, 35.647732], [0.318459, 0.031444, 43.909096], [2.523041, 2.872943, 27.386368], [2.523041, 2.872943, 35.647732], [2.523041, 2.872943, 43.909096], [1.190998, 1.638306, 29.665971], [1.190998, 1.638306, 37.927335], [1.190998, 1.638306, 46.188699], [4.032498, 1.18556, 29.237446], [4.032498, 1.18556, 37.49881], [4.032498, 1.18556, 45.760174], [1.650502, 4.479806, 29.665971], [1.650502, 4.479806, 37.927335], [1.650502, 4.479806, 46.188699], [4.492002, 4.02706, 29.237446], [4.492002, 4.02706, 37.49881], [4.492002, 4.02706, 45.760174], [5.364541, 5.633924, 23.255686], [5.364541, 5.633924, 31.51705], [5.364541, 5.633924, 39.778414], [5.364541, 5.633924, 48.039778], [3.159959, 2.792424, 31.51705], [3.159959, 2.792423, 39.778414], [3.159959, 2.792424, 48.039778], [-0.0, 5.674184, 25.321027], [-0.0, 5.674184, 33.582391], [-0.0, 5.674184, 41.843755], [2.8415, 2.832684, 25.321027], [2.8415, 2.832684, 33.582391], [2.8415, 2.832684, 41.843755], [2.8415, 2.8415, 0.0], [-0.0, 5.674184, 29.451709], [-0.0, 5.674184, 37.713073], [-0.0, 5.674184, 45.974437], [2.8415, 2.832684, 29.451709], [2.8415, 2.832684, 37.713073], [2.8415, 2.832684, 45.974437], [2.832692, 5.573276, 27.386368], [2.832692, 5.573276, 35.647732], [2.832692, 5.573276, 43.909096], [0.008808, 2.731776, 27.386368], [0.008808, 2.731776, 35.647732], [0.008808, 2.731776, 43.909096], [2.850308, 0.092091, 23.255686], [2.850308, 0.092091, 31.51705], [2.850308, 0.092091, 39.778414], [2.850308, 0.092091, 48.039778], [5.674192, 2.93359, 31.51705], [5.674192, 2.93359, 39.778414], [5.674192, 2.93359, 48.039778]]}, "structure_after_relaxing_A": {"symbols": ["O", "O", "O", "O", "O", "O", "O", "O", "O", "O", "O", "O", "O", "O", "O", "O", "O", "O", "O", "O", "O", "O", "O", "O", "O", "O", "O", "O", "O", "O", "O", "O", "O", "Hf", "Hf", "Hf", "Hf", "Hf", "Hf", "Hf", "Hf", "Hf", "Hf", "Hf", "Ba", "Ba", "Ba", "Sr", "Sr", "Sr", "Ba", "Ba", "Sr", "Sr", "Sr", "O", "O", "O", "O", "O", "O", "O", "O", "O", "O", "O", "O", "O", "O", "O", "O", "O", "O", "O", "O", "O", "O", "O", "O", "O", "O", "O", "O", "O", "O", "O", "O", "O", "O", "O", "O", "O", "O", "O", "Sn", "Sn", "Sn", "Sn", "Sn", "Sn", "Sn", "Sn", "Sn", "Sn", "Sn", "Sn", "Sn", "Pb", "Pb", "Pb", "Pb", "Pb", "Pb", "Pb", "Pb", "Pb", "Pb", "Pb", "Pb", "Pb"], "cell": [[5.683, 0.0, 0.0], [0.0, 5.683, 0.0], [0.0, -0.008816, 50.105119]], "positions": [[1.218646, 1.660353, -0.010004], [1.130338, 1.707931, 8.45739], [1.129921, 1.706784, 16.902243], [4.01048, 1.165751, 8.45603], [4.017348, 1.173692, 16.936805], [1.6487, 4.479951, -0.094997], [1.67252, 4.510837, 8.457196], [1.674839, 4.514313, 16.90005], [4.552662, 3.968657, 8.455836], [4.54626, 3.973754, 16.920315], [5.754532, 5.691441, 2.123149], [5.682291, 5.678993, 10.570766], [5.720198, 5.641924, 19.033922], [2.723016, 2.856038, 2.13095], [2.842235, 2.837493, 10.570766], [2.775066, 2.850324, 19.033979], [1.672611, 1.161195, 4.259184], [1.67252, 1.164148, 12.684336], [1.68505, 1.155186, 21.229551], [4.539191, 1.698725, 4.195389], [4.552662, 1.706328, 12.685696], [4.574875, 1.728234, 21.005614], [1.120023, 3.964363, 4.28595], [1.130338, 3.967054, 12.684143], [1.124775, 3.962385, 21.181994], [4.014261, 4.503602, 4.203246], [4.01048, 4.509234, 12.685502], [3.98782, 4.535133, 21.143575], [-0.017669, 5.696685, 6.34666], [0.000709, 5.67739, 14.799073], [2.8666, 2.8366, 6.343447], [2.840765, 2.83589, 14.799073], [3.018841, 2.746437, 23.239064], [0.004745, 0.014192, 0.02347], [0.0, 5.679794, 8.456613], [0.002902, 5.678883, 16.913809], [2.8415, 2.838294, 8.456613], [2.836883, 2.84053, 16.915399], [0.003687, 5.678415, 4.234567], [0.0, 5.678191, 12.684919], [0.001216, 5.684869, 21.143157], [2.830892, 2.83912, 4.231032], [2.8415, 2.836691, 12.684919], [2.85542, 2.840846, 21.147547], [2.848268, 5.682548, 2.10324], [2.841579, 5.678993, 10.570766], [2.844602, 5.690723, 19.04181], [0.016972, 2.82745, 2.143196], [0.000225, 2.837493, 10.570766], [0.021227, 2.859575, 19.008454], [2.842482, 5.674166, 6.341875], [2.841421, 5.67739, 14.799073], [5.670257, 2.826664, 6.346752], [5.682775, 2.83589, 14.799073], [5.674235, 2.854374, 23.212944], [1.135882, 1.675866, 25.157879], [1.190998, 1.638306, 33.368128], [1.192574, 1.63846, 41.638376], [3.995895, 1.136169, 25.464491], [4.032498, 1.18556, 33.796653], [4.031925, 1.184774, 42.046054], [4.073658, 1.250231, 0.10536], [1.654965, 4.475128, 25.097669], [1.650502, 4.479806, 33.368128], [1.651126, 4.480428, 41.643875], [4.530545, 3.967266, 25.387645], [4.492002, 4.02706, 33.796653], [4.495437, 4.025622, 42.051357], [4.500254, 4.030731, 0.19488], [0.288967, -0.013908, 27.370778], [0.318459, 0.031444, 35.647732], [0.302827, 0.041328, 43.909659], [2.546217, 2.906547, 27.370177], [2.523041, 2.872943, 35.647732], [2.538946, 2.867523, 43.910399], [1.179808, 1.642721, 29.623481], [1.190998, 1.638306, 37.927335], [1.165202, 1.665308, 46.167613], [4.013202, 1.166927, 29.240671], [4.032498, 1.18556, 37.49881], [3.996059, 1.146323, 45.822339], [1.657818, 4.487281, 29.641029], [1.650502, 4.479806, 37.927335], [1.694347, 4.518781, 46.144722], [4.49773, 4.013299, 29.254792], [4.492002, 4.02706, 37.49881], [4.528354, 3.988163, 45.805781], [5.480707, 5.710833, 23.239951], [5.371471, 5.635926, 31.51292], [5.364541, 5.633924, 39.778414], [5.431964, 5.609396, 48.025938], [3.151351, 2.783613, 31.513055], [3.159959, 2.792423, 39.778414], [3.125558, 2.804266, 48.037702], [0.003768, 5.661891, 25.299059], [0.0, 5.674184, 33.582391], [-0.003433, 5.674991, 41.840947], [2.834301, 2.812546, 25.29696], [2.8415, 2.832684, 33.582391], [2.846641, 2.833019, 41.842066], [2.851518, 2.861886, 0.03407], [-0.009806, 5.670991, 29.442803], [0.0, 5.674184, 37.713073], [0.00829, 5.670381, 45.974281], [2.843541, 2.827751, 29.444052], [2.8415, 2.832684, 37.713073], [2.836585, 2.834199, 45.977944], [2.801686, 5.549064, 27.384011], [2.832692, 5.573276, 35.647732], [2.820059, 5.572287, 43.909703], [0.029512, 2.738933, 27.334829], [0.008808, 2.731776, 35.647732], [0.026524, 2.727835, 43.911533], [2.910833, 0.039567, 23.248746], [2.852019, 0.090833, 31.510828], [2.850308, 0.092091, 39.778414], [2.890435, 0.105495, 48.015039], [5.668816, 2.93125, 31.503374], [5.674192, 2.93359, 39.778414], [5.622817, 2.938965, 48.080793]]}}, "run_times": ["r²SCAN relaxation of a strained layer in the DFT code, 4 runs (20 atoms): 26 to 102 s each on 16 vCPUs (AMD EPYC, Intel Xeon).", "r²SCAN bands and permittivity of a strained layer in the DFT code, 2 runs (20 atoms): 85 to 147 s each on 16 vCPUs (AMD EPYC, Intel Xeon).", "r²SCAN, HSE06, dielectric-dependent hybrid and spin–orbit levels of a strained layer in the DFT code, 2 runs (20 atoms): 102 to 267 s each on 16 vCPUs (AMD EPYC, Intel Xeon).", "r²SCAN relaxation of the superlattice (120 atoms): 246 s on 16 vCPUs (AMD EPYC)."]}